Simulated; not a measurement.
{"series": "Reduction of Ti(IV) with 1 × L, at a net charge of +1, to Ti(III), with a proton for each electron", "what_changes": "the ligand L", "about": "These values are gathered from the members' own records, and the series may have further members that aren't given here. A pair of members is compared in the methods that have both. The methods disagree on it if two put it in opposite orders, each by more than any stated margin, and it's otherwise too close to tell if one is within that margin. Signs are counted likewise. A percentage is null where the mean size is within the margin. Agreement between methods doesn't show that they're right.", "quantities": [{"quantity": "standard potential against the hydrogen electrode, in V, with 12 outer waters", "methods_and_checks": ["Single points in def2-TZVPD and SMD water, with any CCSD(T) in a local approximation (DLPNO) and near its basis limit, on B3LYP-D4's structures and vibrations of the lowest forms that a learned potential proposed, at 25 °C. Any CCSD(T) has ωB97M-V's outer waters. All methods share their arrangements, which scatter by about 6 kJ/mol a solute, so small differences between members may be chance. Against 76 potentials that were measured, or follow from measured constants, ωB97M-V's values with 12 outer waters were 0.20 V off on average (34% of their mean size), with a mean error of +0.12. The other methods' average misses were: PBE0-D3(BJ) 0.19, r²SCAN-D4 0.31, CCSD(T) 0.08 (on 12). Between like-charged cases that differ only in the ion or the ligand, the 104 changes were off by 35% of their measured mean size, and 96% of the 83 of 0.2 V or more had the right sign. Within one oxidation state, the 46 changes were off by 14% of their measured mean size, and 100% of the 35 of 0.2 V or more had the right sign. The check of ωB97M-V, whose marks were 0.3 V, 50% and 85%, was passed."], "members": [{"member": "chloride", "note": "[TiOCl(H₂O)₄]⁺ + H⁺ + e⁻ ⇌ [TiCl(OH)(H₂O)₄]⁺.", "ωB97M-V": 0.23, "PBE0-D3(BJ)": 0.0, "r²SCAN-D4": -0.47}, {"member": "fluoride", "note": "[TiOF(H₂O)₄]⁺ + H⁺ + e⁻ ⇌ [TiF(OH)(H₂O)₄]⁺.", "ωB97M-V": 0.26, "PBE0-D3(BJ)": 0.12, "r²SCAN-D4": -0.37}], "agreement": {"margin": 0.05, "all methods": {"on_each_member's_sign": {"agree": 0, "disagree": 2}, "on_each_pair's_order": {"agree": 0, "disagree": 0, "too_close_to_tell": 1}}, "PBE0-D3(BJ) against ωB97M-V": {"on_each_member's_sign": {"agree": 1, "disagree": 0, "too_close_to_tell": 1}, "on_each_pair's_order": {"agree": 0, "disagree": 0, "too_close_to_tell": 1}, "mean_difference": -0.185, "mean_absolute_difference_as_percent_of_the_mean_size": 75.5, "mean_absolute_difference_in_changes_between_members_as_percent_of_their_mean_size": null}, "r²SCAN-D4 against ωB97M-V": {"on_each_member's_sign": {"agree": 0, "disagree": 2}, "on_each_pair's_order": {"agree": 0, "disagree": 0, "too_close_to_tell": 1}, "mean_difference": -0.665, "mean_absolute_difference_as_percent_of_the_mean_size": 271.4, "mean_absolute_difference_in_changes_between_members_as_percent_of_their_mean_size": null}}}, {"quantity": "standard potential against the hydrogen electrode, in V, with no outer waters", "methods_and_checks": ["Single points in def2-TZVPD and SMD water, with any CCSD(T) in a local approximation (DLPNO) and near its basis limit, on B3LYP-D4's structures and vibrations of the lowest forms that a learned potential proposed, at 25 °C. Each species' form was chosen by ωB97M-V, allowing for outer waters, and so needn't be its lowest without them, or in another method. Against 76 potentials that were measured, or follow from measured constants, ωB97M-V's values with no outer waters were 0.47 V off on average (83% of their mean size), with a mean error of +0.43. The other methods' average misses were: PBE0-D3(BJ) 0.36, r²SCAN-D4 0.27, LC-ωPBE-D3(BJ) 0.44, CCSD(T) 0.29 (on 12). Between like-charged cases that differ only in the ion or the ligand, the 104 changes were off by 29% of their measured mean size, and 99% of the 83 of 0.2 V or more had the right sign. Within one oxidation state, the 46 changes were off by 18% of their measured mean size, and 100% of the 35 of 0.2 V or more had the right sign. The check of ωB97M-V, whose marks were 0.3 V, 50% and 85%, was missed."], "members": [{"member": "chloride", "note": "[TiOCl(H₂O)₄]⁺ + H⁺ + e⁻ ⇌ [TiCl(OH)(H₂O)₄]⁺.", "ωB97M-V": 0.32, "PBE0-D3(BJ)": 0.2, "r²SCAN-D4": -0.26, "LC-ωPBE-D3(BJ)": 0.36}, {"member": "fluoride", "note": "[TiOF(H₂O)₄]⁺ + H⁺ + e⁻ ⇌ [TiF(OH)(H₂O)₄]⁺.", "ωB97M-V": 0.15, "PBE0-D3(BJ)": 0.02, "r²SCAN-D4": -0.44, "LC-ωPBE-D3(BJ)": 0.18}], "agreement": {"margin": 0.05, "all methods": {"on_each_member's_sign": {"agree": 0, "disagree": 2}, "on_each_pair's_order": {"agree": 1, "disagree": 0}}, "PBE0-D3(BJ) against ωB97M-V": {"on_each_member's_sign": {"agree": 1, "disagree": 0, "too_close_to_tell": 1}, "on_each_pair's_order": {"agree": 1, "disagree": 0}, "mean_difference": -0.125, "mean_absolute_difference_as_percent_of_the_mean_size": 53.2, "mean_absolute_difference_in_changes_between_members_as_percent_of_their_mean_size": 5.9}, "r²SCAN-D4 against ωB97M-V": {"on_each_member's_sign": {"agree": 0, "disagree": 2}, "on_each_pair's_order": {"agree": 1, "disagree": 0}, "mean_difference": -0.585, "mean_absolute_difference_as_percent_of_the_mean_size": 248.9, "mean_absolute_difference_in_changes_between_members_as_percent_of_their_mean_size": 5.9}, "LC-ωPBE-D3(BJ) against ωB97M-V": {"on_each_member's_sign": {"agree": 2, "disagree": 0}, "on_each_pair's_order": {"agree": 1, "disagree": 0}, "mean_difference": 0.035, "mean_absolute_difference_as_percent_of_the_mean_size": 14.9, "mean_absolute_difference_in_changes_between_members_as_percent_of_their_mean_size": 5.9}}}]}